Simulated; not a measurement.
{"formula": "FrTlF2", "space_group": "C2/m", "property": "band gap under pressure", "method": {"name": "r²SCAN, from cells of slightly less and more volume with the shape and atoms relaxed, at 0 K", "program": "dft", "known_error": "In our tests of r²SCAN on nine mostly stiff crystals without moments, the gap's dE/d ln V was on average 1.0 eV from the measured one and its dE/dP 7 meV per GPa, though a soft crystal's error per GPa can be many times that."}, "notes": ["The slopes leave out spin–orbit coupling, which can change them.", "The remaining notes are on the crystal's structure and ground state.", "Nearly all the compounds of Fr from which the hull is built are copies of like elements' compounds, so a missing competing phase is likelier than usual.", "Without spin–orbit coupling, the gap in r²SCAN of a halide of Tl or Pb is typically about 10% too narrow.", "With spin–orbit coupling a gap in r²SCAN is usually too narrow, so it needn't be nearer the real one than the gap without."], "caution": "Some of these results are doubtful; see the notes after them.", "structure": {"cell": {"a": 13.565, "b": 5.528, "c": 6.355, "beta": 117.13}, "sites": [["Fr", "4i", 0.1124, 0, 0.3614], ["Tl", "4i", 0.3597, 0, 0.0923], ["F", "4i", 0.1568, 0, 0.8948], ["F", "4i", 0.3469, 0, 0.4459]], "relaxed_in": "r²SCAN", "starting_structure": "a guess, made by putting other elements into another crystal's structure, with its cell estimated from like compounds, by learned potentials and a fit to DFT's volumes"}, "values": {"gap_slope_with_pressure_meV_per_GPa": 1.9, "gap_slope_with_log_volume_eV": -0.03, "least_direct_gap_slope_with_log_volume_eV": 0.03, "hydrostatic_bulk_modulus_GPa": 14.5}, "ground_state": {"method": "r²SCAN", "program": "dft", "energy_above_hull_meV_per_atom": 10, "band_gap_eV": 4.09, "band_gap_with_spin_orbit_eV": 3.94, "magnetic_order": "none"}, "notes_on_the_results": {"notes": ["With 2% less and more volume (steps of 0.02 in ln V), and the shape and atoms relaxed, the pressure changes by +0.30 and −0.28 GPa, which is a bulk modulus of 14.5 GPa. Each 1% of volume changes a by 0.53%, b by 0.05% and c by 0.33%, and the angles too.", "The r²SCAN gap changes by −1 meV when squeezed and by −2 meV when stretched, so dE/d ln V is −0.03 eV and dE/dP is 1.9 meV per GPa. The two sides differ, so that slope is rough.", "The least direct gap changes by −3 meV when squeezed and by −2 meV when stretched, so its dE/d ln V is 0.03 eV and its dE/dP is −1.9 meV per GPa. The two sides differ, so that slope is rough.", "Its elastic constants didn't settle whether the structure is mechanically stable, and these results are for it with its symmetry kept.", "A slope of under 1 eV in the volume is within the method's error, so even its sign is unsure."]}, "run_times": {"this_property": ["r²SCAN relaxation in a fixed cell, 9 runs (8 atoms, 200 k-points): from 20 s (3 steps) to 44 s (5 steps) on 16 vCPUs (Intel Xeon), summing to 4.9 min.", "r²SCAN single point with band energies, 3 runs (8 atoms, 48 k-points, bands at 51 k-points): 23 to 24 s each on 4 vCPUs (Intel Xeon), summing to 71 s.", "Together these used 83 vCPU-minutes."]}}